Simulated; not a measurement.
{"series": "C on B's site in different crystals", "what_changes": "the host, in order of its band gap", "about": "These values are gathered from the members' own records, and the series may have further members that aren't given here. A pair of members is compared in the methods that have both. The methods disagree on it if two put it in opposite orders, each by more than any stated margin, and it's otherwise too close to tell if one is within that margin. Signs are counted likewise. A percentage is null where the mean size is within the margin. Agreement between methods doesn't show that they're right.", "quantities": [{"quantity": "the donor level, at which it stops being positive, in eV below the conduction-band bottom", "methods_and_checks": ["Each member is one guest atom in a supercell at one k-point, corrected for the cell's size, and usually by a larger cell in r²SCAN, which in narrow gaps has four. With VASP its structures were searched for in PBEsol and relaxed in r²SCAN, with rVV10 where that is named. The hybrids HSE06 and DD-RSH-CAM, in our DFT code, start mainly from those and from each other's, and r²SCAN's levels are set against HSE06's band edges, so the three aren't independent. Spin–orbit coupling is left out. Where an element has several sites, members may be on different ones. A value that isn't settled is left out, and the members' own records have further doubts. On 104 measured levels r²SCAN was 14% of the gap off on average, which passed our mark. It missed on 3d metals on a site and in Ge. On 105 measured levels HSE06 was 13% of the gap off on average, which passed our mark. It missed on 3d metals on a site, on interstitials and in Ge. On 98 measured levels DD-RSH-CAM was 16% of the gap off on average, which passed our mark. It missed on 3d metals on a site, on interstitials, in Ge, on single acceptors, on interstitial hydrogen and on 3d metals. The tests of the method as it's run here weren't blind: the calculation, and our rules for which values count, were refined after results on those cases had been seen, though nothing was fitted to them. In earlier blind tests against measurement, all three passed our mark on hydrogen and missed it on single donors, and r²SCAN passed it on 3d metals and missed it on single acceptors. A level in the gap is never negative, so the tally of signs says nothing here."], "members": [{"member": "BAs (F-43m)", "r²SCAN": 0.35, "HSE06": 0.28, "DD-RSH-CAM": 0.32}, {"member": "BP (F-43m)", "note": "It is probably shallower than is given in r²SCAN. It isn't settled in HSE06 and DD-RSH-CAM.", "r²SCAN": 0.08}, {"member": "Al7BN8 (Cm)", "r²SCAN": 1.99, "HSE06": 1.92, "DD-RSH-CAM": 2.16}, {"member": "BN (P6_3/mmc)", "r²SCAN+rVV10": 2.05, "HSE06": 2.01, "DD-RSH-CAM": 2.48}, {"member": "BN (F-43m)", "note": "It is (+1/−1) in HSE06 and DD-RSH-CAM.", "r²SCAN": 0.57, "HSE06": 0.64, "DD-RSH-CAM": 0.9}], "agreement": {"margin": 0.05, "all methods": {"on_each_member's_sign": {"agree": 4, "disagree": 0}, "on_each_pair's_order": {"agree": 6, "disagree": 0}}, "HSE06 against r²SCAN": {"on_each_member's_sign": {"agree": 3, "disagree": 0}, "on_each_pair's_order": {"agree": 3, "disagree": 0}, "mean_difference": -0.0233, "mean_absolute_difference_as_percent_of_the_mean_size": 7.2, "mean_absolute_difference_in_changes_between_members_as_percent_of_their_mean_size": 8.5}, "DD-RSH-CAM against r²SCAN": {"on_each_member's_sign": {"agree": 3, "disagree": 0}, "on_each_pair's_order": {"agree": 3, "disagree": 0}, "mean_difference": 0.157, "mean_absolute_difference_as_percent_of_the_mean_size": 18.2, "mean_absolute_difference_in_changes_between_members_as_percent_of_their_mean_size": 22.0}}}, {"quantity": "the acceptor level, at which it turns negative, in eV above the valence-band top", "methods_and_checks": ["Each member is one guest atom in a supercell at one k-point, corrected for the cell's size, and usually by a larger cell in r²SCAN, which in narrow gaps has four. With VASP its structures were searched for in PBEsol and relaxed in r²SCAN, with rVV10 where that is named. The hybrids HSE06 and DD-RSH-CAM, in our DFT code, start mainly from those and from each other's, and r²SCAN's levels are set against HSE06's band edges, so the three aren't independent. Spin–orbit coupling is left out. Where an element has several sites, members may be on different ones. A value that isn't settled is left out, and the members' own records have further doubts. On 104 measured levels r²SCAN was 14% of the gap off on average, which passed our mark. It missed on 3d metals on a site and in Ge. On 105 measured levels HSE06 was 13% of the gap off on average, which passed our mark. It missed on 3d metals on a site, on interstitials and in Ge. On 98 measured levels DD-RSH-CAM was 16% of the gap off on average, which passed our mark. It missed on 3d metals on a site, on interstitials, in Ge, on single acceptors, on interstitial hydrogen and on 3d metals. The tests of the method as it's run here weren't blind: the calculation, and our rules for which values count, were refined after results on those cases had been seen, though nothing was fitted to them. In earlier blind tests against measurement, all three passed our mark on hydrogen and missed it on single donors, and r²SCAN passed it on 3d metals and missed it on single acceptors. A level in the gap is never negative, so the tally of signs says nothing here."], "members": [{"member": "BAs (F-43m)", "note": "None is counted, though there may be one, in each method."}, {"member": "BP (F-43m)", "note": "None is counted, though there may be one, in r²SCAN. It isn't settled in HSE06 and DD-RSH-CAM."}, {"member": "Al7BN8 (Cm)", "note": "It is (0/−2) in each method.", "r²SCAN": 3.93, "HSE06": 3.86, "DD-RSH-CAM": 4.43}, {"member": "BN (P6_3/mmc)", "r²SCAN+rVV10": 5.31, "HSE06": 5.39, "DD-RSH-CAM": 6.19}, {"member": "BN (F-43m)", "note": "It is (+1/−1) in HSE06 and DD-RSH-CAM.", "r²SCAN": 5.26, "HSE06": 5.15, "DD-RSH-CAM": 5.65}], "agreement": {"margin": 0.05, "all methods": {"on_each_member's_sign": {"agree": 3, "disagree": 0}, "on_each_pair's_order": {"agree": 3, "disagree": 0}}, "DD-RSH-CAM against HSE06": {"on_each_member's_sign": {"agree": 3, "disagree": 0}, "on_each_pair's_order": {"agree": 3, "disagree": 0}, "mean_difference": 0.623, "mean_absolute_difference_as_percent_of_the_mean_size": 13.0, "mean_absolute_difference_in_changes_between_members_as_percent_of_their_mean_size": 19.6}, "r²SCAN against HSE06": {"on_each_member's_sign": {"agree": 2, "disagree": 0}, "on_each_pair's_order": {"agree": 1, "disagree": 0}, "mean_difference": 0.09, "mean_absolute_difference_as_percent_of_the_mean_size": 2.0, "mean_absolute_difference_in_changes_between_members_as_percent_of_their_mean_size": 3.1}}}, {"quantity": "formation energy from the elements at 0 K, with the Fermi level in mid-gap, in eV", "methods_and_checks": ["The guest comes from its element at 0 K, and any atom that it replaces returns to its own, so no compound limits their chemical potentials. The Fermi level is in the middle of HSE06's gap, and each method has its own lowest charge there. The elements have r²SCAN's structures and magnetic orders in each method, but for weak moments and moves worth under 0.05 eV, and any change that r²SCAN found in a larger supercell is added in each. Unless it's noted otherwise, the r²SCAN and rev-vdW-DF2 values are VASP's, shifted by our DFT code's difference from it on single points in r²SCAN. The HSE06 value comes from the same code and supercells as its levels, with no dispersion forces. The rev-vdW-DF2 value comes from single points in VASP on r²SCAN's structures and spins, at each charge within 0.5 eV of the lowest in r²SCAN. HSE06's and rev-vdW-DF2's formation energies haven't been checked against measurements."], "members": [{"member": "BAs (F-43m)", "r²SCAN": 2.8, "HSE06": 2.85, "rev-vdW-DF2": 2.63}, {"member": "BP (F-43m)", "r²SCAN": 2.27, "rev-vdW-DF2": 2.21}, {"member": "Al7BN8 (Cm)", "r²SCAN": 4.49, "HSE06": 4.49, "rev-vdW-DF2": 4.36}, {"member": "BN (P6_3/mmc)", "r²SCAN+rVV10": 3.72, "HSE06": 3.72, "rev-vdW-DF2": 3.56}, {"member": "BN (F-43m)", "r²SCAN": 4.51, "HSE06": 4.54, "rev-vdW-DF2": 4.38}], "agreement": {"margin": 0.1, "all methods": {"on_each_member's_sign": {"agree": 5, "disagree": 0}, "on_each_pair's_order": {"agree": 8, "disagree": 0, "too_close_to_tell": 1}}, "r²SCAN against rev-vdW-DF2": {"on_each_member's_sign": {"agree": 4, "disagree": 0}, "on_each_pair's_order": {"agree": 5, "disagree": 0, "too_close_to_tell": 1}, "mean_difference": 0.122, "mean_absolute_difference_as_percent_of_the_mean_size": 3.6, "mean_absolute_difference_in_changes_between_members_as_percent_of_their_mean_size": 4.0}, "HSE06 against rev-vdW-DF2": {"on_each_member's_sign": {"agree": 4, "disagree": 0}, "on_each_pair's_order": {"agree": 5, "disagree": 0, "too_close_to_tell": 1}, "mean_difference": 0.168, "mean_absolute_difference_as_percent_of_the_mean_size": 4.5, "mean_absolute_difference_in_changes_between_members_as_percent_of_their_mean_size": 4.5}}}]}